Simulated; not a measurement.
{"formula": "C7H5Cl2N3", "space_group": "P-1", "property": "Bader charges", "method": {"name": "r²SCAN+rVV10, with Bader's analysis of an all-electron density by linearised augmented plane waves (LAPW), on the structure that was relaxed by PAW", "program": "dft", "known_error": "We give no figure for the error by LAPW, which is used since the crystal has a C–C bond under 1.3 Å. How the electrons of a short C–C bond, triple or double, are divided between its two carbons is sensitive to the method and the basis, so those carbons' own charges are less sure than an element's mean."}, "notes": ["Sites are numbered by element in the order of the structure's list, and are given only where an element's atoms differ by 0.05 e or more.", "A Bader charge is not an oxidation state: in a salt it's usually smaller, and in an alloy it also counts how the atoms share the space.", "Our own script averages the atoms' charges, and gives any maximum of the density on a bond between two like atoms of a non-metal or metalloid to those atoms.", "The remaining notes are on the crystal's structure and ground state.", "In a crystal of molecules, the gap in r²SCAN+rVV10 was typically 35 to 45% narrower than by G₀W₀ in our tests."], "values": {"mean_charges_e": {"C": 0.46, "H": 0.18, "N": -1.25, "Cl": -0.2}, "charges_of_unlike_sites_e": {"C1": 0.72, "C2": 0.75, "C3": 0.05, "C4": 0.02, "C5": 1.59, "C6": -0.38, "C7": 0.47, "H1": 0.18, "H2": 0.08, "H3": 0.08, "H4": 0.49, "H5": 0.09}, "mean_basin_volumes_Å3": {"C": 9.8, "H": 5.1, "N": 14.0, "Cl": 29.8}}, "structure": {"cell": {"a": 3.969, "b": 9.355, "c": 10.831, "alpha": 92.48, "beta": 99.25, "gamma": 96.6}, "sites": [["C", "2i", 0.0186, 0.2692, 0.0183], ["C", "2i", 0.1169, 0.3539, 0.2273], ["C", "2i", 0.1865, 0.3759, 0.1073], ["C", "2i", 0.2164, 0.1878, 0.5701], ["C", "2i", 0.2398, 0.8502, 0.8379], ["C", "2i", 0.3604, 0.0973, 0.6256], ["C", "2i", 0.4609, 0.0131, 0.3101], ["H", "2i", 0.082, 0.2644, 0.5185], ["H", "2i", 0.1845, 0.9809, 0.3014], ["H", "2i", 0.3586, 0.4663, 0.0868], ["H", "2i", 0.4316, 0.968, 0.112], ["H", "2i", 0.5205, 0.1145, 0.3673], ["N", "2i", 0.0871, 0.7549, 0.7427], ["N", "2i", 0.1919, 0.8419, 0.9588], ["N", "2i", 0.4567, 0.9619, 0.8137], ["Cl", "2i", 0.0894, 0.2789, 0.8652], ["Cl", "2i", 0.3145, 0.4781, 0.3475]], "relaxed_in": "r²SCAN+rVV10", "starting_structure": "a measured one from the Crystallography Open Database"}, "ground_state": {"method": "r²SCAN+rVV10", "program": "dft", "energy_above_hull_meV_per_atom": 388, "magnetic_order": "none"}, "run_times": {"this_property": ["r²SCAN+rVV10 all-electron LAPW single point with Bader charges (34 atoms, 112 k-points): 3.3 min on 16 vCPUs (Intel Xeon)."]}}